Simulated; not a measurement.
{"formula": "Sr3SnSe4", "space_group": "P4/mmm", "property": "Bader charges", "method": {"name": "r²SCAN+rVV10, with Bader's analysis of the density", "program": "our DFT code", "known_error": "In our tests on over 100 crystals, our DFT code's and VASP's mean charges of an element differed by 0.01 e in the median, and by about 0.3 e at most, in perchlorates, where our DFT code's match a calculation with all the electrons."}, "notes": ["Sites are numbered by element in the order of the structure's list, and are given only where an element's atoms differ by 0.05 e or more.", "A Bader charge is not an oxidation state: in a salt it's usually smaller, and in an alloy it also counts how the atoms share the space.", "Our own script averages the atoms' charges, and gives any maximum of the density on a bond between two like atoms of a non-metal or metalloid to those atoms.", "The values leave out spin–orbit coupling."], "caution": "The crystal's structure or ground state is in some doubt; see the notes after the results.", "structure": {"cell": {"a": 4.371, "c": 12.399}, "sites": [["Sr", "1a", 0, 0, 0], ["Sr", "2h", 0.5, 0.5, 0.2531], ["Sn", "1b", 0, 0, 0.5], ["Se", "1c", 0.5, 0.5, 0], ["Se", "1d", 0.5, 0.5, 0.5], ["Se", "2g", 0, 0, 0.2532]], "relaxed_in": "r²SCAN+rVV10", "starting_structure": "a calculated one, made by putting other elements into a structure from the Materials Project or the Crystallography Open Database and relaxing it with the learned potential PET-OMat"}, "values": {"mean_charges_e": {"Sr": 1.5, "Sn": 0.92, "Se": -1.35}, "charges_of_unlike_sites_e": {"Se1": -1.5, "Se2": -1.1, "Se3": -1.4}, "mean_basin_volumes_Å3": {"Sr": 19.3, "Sn": 25.4, "Se": 38.4}}, "ground_state": {"method": "r²SCAN+rVV10", "program": "our DFT code", "energy_above_hull_meV_per_atom": 23, "magnetic_order": "none"}, "notes_on_the_results": {"notes": ["The remaining notes are on the crystal's structure and ground state.", "At its size, the gap in r²SCAN+rVV10 is typically 20 to 40% too narrow, by our tests, and can be under half the real one."]}, "run_times": {"this_property": ["Our DFT code, r²SCAN+rVV10 single point with Bader charges (8 atoms, 144 k-points): 16 s on 4 vCPUs (AMD EPYC)."]}}